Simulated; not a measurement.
{"formula": "KAgFe2Br8", "space_group": "P-3", "property": "magnetic ordering temperature, exchange couplings and magnons", "method": {"name": "r²SCAN+U+rVV10 (U = 2.5 eV on Fe) fit to collinear orders' energies, with a classical Monte Carlo", "program": "The DFT code and UppASD 6.0.2", "known_error": "On oxides and fluorides with a U it was mostly too low, and came within a quarter of the measured ordering temperature for 7 of 9 in our first test but only 1 of 11 in a second, where it gave 0.1 to 2 times the measured one, and it was far too high for a ferromagnetic iodide."}, "notes": ["These values belong to the calculated collinear order, which may well not be the real one, and another order would have others.", "The couplings are from the energies of collinear orders, with the relaxed crystal held. 12 runs were made, in cells of up to 24 atoms. The k-meshes have 12 to 24 points.", "The Curie–Weiss temperature is much rougher than an ordering temperature, and can have the wrong sign where couplings compete.", "A coupling's neighbours are the number of such pairs that an atom of its first site has, on average.", "With the same couplings, quantum spins S would have mean-field and Curie–Weiss temperatures (S + 1)/S times as large as these classical ones.", "With a U the couplings and magnons may still be too strong. Classical spins order too low, which can hide that in the temperature.", "The remaining notes are on the crystal's structure and ground state.", "In our tests on five chlorides and bromides, the gap in r²SCAN with a U was up to 1.5 eV too narrow.", "r²SCAN+U+rVV10 can choose the wrong magnetic order, or give one to a crystal that really has none."], "caution": "Some of these results are doubtful; see the notes after them.", "structure": {"cell": {"a": 6.671, "c": 9.528}, "sites": [["K", "1a", 0, 0, 0], ["Ag", "1b", 0, 0, 0.5], ["Fe", "2d", "1/3", "2/3", 0.2492], ["Br", "2d", "1/3", "2/3", 0.0029], ["Br", "6g", -0.0069, 0.3308, 0.3212]], "relaxed_in": "r²SCAN+U+rVV10 (U = 2.5 eV on Fe)", "starting_structure": "a calculated one from the Alexandria database"}, "values": {"neel_temperature_K": null, "mean_field_temperature_K": null, "curie_weiss_temperature_K": -75, "model_keeps_the_order": null, "magnon_bandwidth_meV": null, "mean_spins_with_what_they_induce_μB": {"Fe": 5.0}, "chief_couplings": [{"pair": "Fe–Fe", "distance_Å": 6.11, "neighbours": 3, "spins": "67% opposed", "J_meV": -1.29}, {"pair": "Fe–Fe", "distance_Å": 6.14, "neighbours": 3, "spins": "33% opposed", "J_meV": -1.26}, {"pair": "Fe–Fe", "distance_Å": 6.67, "neighbours": 6, "spins": "67% opposed", "J_meV": -1.66}, {"pair": "Fe–Fe", "distance_Å": 9.06, "neighbours": 3, "spins": "opposed", "J_meV": -0.55}]}, "ground_state": {"method": "r²SCAN+U+rVV10", "program": "dft", "energy_above_hull_meV_per_atom": 21, "magnetic_order": "antiferromagnetic"}, "notes_on_the_results": {"notes": ["They are fitted to E = −Σ J e·e over pairs of unit vectors, so a positive J favours parallel spins. There are 5 couplings, out to 9.1 Å, which take in those of longer bonds. Of the couplings, 1 is too small to tell from none, and taken as none. The fit misses the energies by 0.43 meV per spin, where those energies span 13 meV per spin. So large a misfit could hide weak couplings that matter, so the results are rough.", "All of one atom's couplings add up to: Fe +5.01 meV. In such a sum each counts as positive where it favours this order. In the model, parallel spins lie 12 meV per spin above this order, with the structure held.", "Cooled in UppASD, the model ends in a spiral or canted state, 0.23 meV per spin below this order. That gain is 8.4% of the cooled state's energy. In that state the Fe–Fe pairs at 6.14 Å that are parallel in this order have a mean cosine of −0.42, and the Fe–Fe pairs at 6.67 Å that are parallel in this order have a mean cosine of −0.14. The gain is under twice what the fit misses its own energies by, so it doesn't show which state is really lower.", "In a classical Monte Carlo (UppASD) the cooled state orders at 6.0 K, against 21 K in mean field. Since that state isn't the collinear order that was calculated, neither of its temperatures is given as a value."]}, "run_times": {"this_property": ["r²SCAN+U+rVV10 single point, 10 runs (24 atoms, 12 k-points, spin-polarised): 5 to 25 s each on 16 vCPUs, summing to 2.7 min.", "r²SCAN+U+rVV10 single point, 2 runs (12 atoms, 24 k-points, spin-polarised): 24 to 31 s each on 4 vCPUs (Intel Xeon).", "UppASD, classical Heisenberg Monte Carlo temperature scan with the model's ground state (4 spins and 30 couplings per cell, supercells of some thousands of spins): 14 s on 16 vCPUs (Intel Xeon).", "Together these used 51 vCPU-minutes."]}}